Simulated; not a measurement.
{"formula": "Ta2V2Mo3", "space_group": "C2/m", "property": "Bader charges", "method": {"name": "r²SCAN, with Bader's analysis of the density", "program": "our DFT code", "known_error": "In our tests on over 100 crystals, our DFT code's and VASP's mean charges of an element differed by 0.01 e in the median, and by about 0.3 e at most, in perchlorates, where our DFT code's match a calculation with all the electrons."}, "notes": ["A Bader charge is not an oxidation state: in a salt it's usually smaller, and in an alloy it also counts how the atoms share the space.", "Our own script averages the atoms' charges, and gives any maximum of the density on a bond between two like atoms of a non-metal or metalloid to those atoms.", "Electrons between the atoms, as in an electride, count as an atom's unless the density has a maximum there.", "The values leave out spin–orbit coupling."], "structure": {"cell": {"a": 9.503, "b": 4.431, "c": 5.198, "beta": 95.03}, "sites": [["Ta", "4i", 0.429, 0, 0.7194], ["V", "4i", 0.1417, 0, 0.577], ["Mo", "2a", 0, 0, 0], ["Mo", "4i", 0.2808, 0, 0.1517]], "relaxed_in": "r²SCAN", "starting_structure": "a calculated one from the Alexandria database"}, "values": {"mean_charges_e": {"Ta": 0.22, "V": 0.54, "Mo": -0.51}, "mean_basin_volumes_Å3": {"Ta": 16.5, "V": 11.7, "Mo": 17.5}}, "ground_state": {"method": "r²SCAN", "program": "our DFT code", "energy_above_hull_meV_per_atom": 85, "magnetic_order": "none"}, "run_times": {"this_property": ["Our DFT code, r²SCAN single point with Bader charges (7 atoms, 864 k-points): 12 s on 16 vCPUs (AMD EPYC)."]}}